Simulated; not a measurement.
{"formula": "Pb(OH)Br", "space_group": "Pnma", "property": "Seebeck coefficient against doping and temperature", "of": {"carriers": "holes"}, "method": {"name": "Boltzmann equation at a constant relaxation time, on HSE06's bands with spin–orbit coupling, as our own script fitted them to its levels and r²SCAN's", "program": "The DFT code and BoltzTraP2 26.3.1", "known_error": "In our only tests with gaps over 1 eV in r²SCAN, on three oxides and TiCoSb, whose gaps reach 2.2 eV, it fell short of all 14 measured coefficients, typically by a third. Our checks add no k-points between the lines that a note describes, so a value can occasionally be off by several times what they show, above all where many bands cross near an edge, as in a supercell."}, "notes": ["Each mass is that of one parabolic band with as many holes and the same conductivity or Seebeck coefficient.", "The values without an axis are for grains of all orientations side by side.", "While one sign of carrier conducts, the coefficient depends on how the relaxation time changes with energy, and not on its length. The second set of values has scattering in proportion to the density of states, which in doped crystals missed measurements by more, nearly always falling short, and sometimes had the wrong sign.", "The highest power factor is sought among the dopings of 10¹⁷ to 10²¹ per cm³ that give the coefficient the carriers' own sign, and leave the Fermi level within 0.5 eV of the gap.", "Doping only moves the Fermi level in the static crystal's bands, which is crude at 10²¹ per cm³. Phonon drag and polarons are left out, and whether the crystal can be so doped or so heated isn't calculated.", "The remaining notes are on the crystal's structure and ground state.", "The gap in r²SCAN is typically 20 to 30% too narrow, by our tests.", "With spin–orbit coupling a gap in r²SCAN is usually too narrow, so it needn't be nearer the real one than the gap without."], "values": {"net_doping_per_cm3": [1e+18, 1e+19, 1e+20, 1e+21], "seebeck_coefficient_microvolt_per_K": {"300 K": [634, 436, 242, 78], "600 K": [716, 518, 321, 136], "900 K": [763, 565, 367, 176]}, "seebeck_coefficient_with_scattering_by_density_of_states_microvolt_per_K": {"300 K": [586, 388, 196, 38], "600 K": [666, 467, 271, 87], "900 K": [714, 516, 318, 127]}, "seebeck_coefficient_by_axis_microvolt_per_K": {"a": {"300 K": [647, 449, 257, 98], "600 K": [736, 537, 340, 153], "900 K": [777, 578, 381, 186]}, "b": {"300 K": [620, 422, 226, 44], "600 K": [697, 498, 302, 124], "900 K": [761, 562, 366, 185]}, "c": {"300 K": [632, 434, 240, 74], "600 K": [705, 507, 309, 118], "900 K": [743, 544, 346, 150]}}, "conductivity_over_relaxation_time_1e18_per_ohm_m_s": {"300 K": [0.02, 0.2, 2.0, 16], "600 K": [0.015, 0.15, 1.5, 13], "900 K": [0.012, 0.12, 1.2, 10]}, "conductivity_over_relaxation_time_by_axis_1e18_per_ohm_m_s": {"a": {"300 K": [0.022, 0.22, 2.2, 21], "600 K": [0.02, 0.2, 2.0, 18], "900 K": [0.016, 0.16, 1.6, 15]}, "b": {"300 K": [0.018, 0.18, 1.8, 11], "600 K": [0.012, 0.12, 1.2, 8.5], "900 K": [0.0087, 0.087, 0.85, 7.2]}, "c": {"300 K": [0.02, 0.2, 1.9, 15], "600 K": [0.014, 0.14, 1.4, 11], "900 K": [0.01, 0.1, 1.0, 8.4]}}, "fermi_level_below_the_valence_band_top_eV": {"300 K": [-0.13, -0.07, 0.0, 0.1], "600 K": [-0.32, -0.2, -0.08, 0.07], "900 K": [-0.53, -0.35, -0.17, 0.03]}, "conductivity_mass_in_electron_masses": {"300 K": [1.4, 1.4, 1.4, 1.8], "600 K": [1.8, 1.8, 1.9, 2.2], "900 K": [2.4, 2.4, 2.4, 2.8]}, "seebeck_mass_in_electron_masses": {"300 K": [3.0, 3.0, 3.0, 2.7], "600 K": [2.8, 2.8, 2.8, 2.7], "900 K": [2.7, 2.7, 2.7, 2.6]}, "highest_power_factor_over_relaxation_time_1e10_W_per_m_K2_s": {"300 K": 14, "600 K": 25, "900 K": 32}, "doping_at_that_power_factor_per_cm3": {"300 K": 3e+20, "600 K": 6e+20, "900 K": 9e+20}, "seebeck_coefficient_at_that_power_factor_microvolt_per_K": {"300 K": 158, "600 K": 176, "900 K": 182}, "gap_of_these_bands_eV": 3.77}, "structure": {"cell": {"a": 7.447, "b": 4.11, "c": 10.078}, "sites": [["Pb", "4c", 0.1954, 0.25, 0.0822], ["O", "4c", 0.3794, 0.25, 0.4612], ["H", "4c", 0.3018, 0.25, 0.3842], ["Br", "4c", 0.4418, 0.25, 0.8187]], "relaxed_in": "r²SCAN", "starting_structure": "a calculated one from the Materials Project"}, "ground_state": {"method": "r²SCAN", "program": "dft", "energy_above_hull_meV_per_atom": 0, "magnetic_order": "none"}, "notes_on_the_results": {"notes": ["The bands are r²SCAN's, corrected by a fit to HSE06's own levels at 39 k-points. Near the edges the fit misses a point that is left out of it by about 2 meV, on average.", "The bands have a gap of 3.77 eV, against a gap of 3.25 eV in r²SCAN with spin–orbit coupling.", "Within 0.3 eV of their top, the valence bands have maxima at a point near k = (0.17, 0, 0) (2 valleys), at a point near k = (0, 0.32, 0) (2 valleys) and at a point near k = (0.5, 0.11, 0) (2 valleys, 0.24 eV lower). Here k is in the reciprocal axes of the conventional cell. Valleys with a barrier of under 15 meV between them count as one. Where two bands cross, the interpolation can make the crossing look like a valley.", "The sums count the calculated bands' states within 1.2 eV of the band edges, with BoltzTraP2's limit on the Fermi function's argument (fd._FD_XMAX) set to 60. For the second set, our script finds the mean squared velocity at each energy in bins of 0.005 meV, on up to eight randomly shifted k-meshes.", "BoltzTraP2 interpolated the bands from 520 k-points that symmetry leaves distinct, and misses further points near the edges by about 1 meV. The crystal's lattice planes lie up to 10.1 Å apart, so each k-point near a band edge was put on a line of 12 across the zone, at right angles to those planes. As a check, the sums were repeated with lines of half as many, and with a Fourier series that is smoother from one line to the next, each time with other random shifts. That changes the given tables of Seebeck coefficients and conductivities by 1% or less, with a coefficient's size taken as at least 86 μV/K and at most 500."]}, "run_times": {"this_property": ["r²SCAN+SOC single point with band energies, 9 runs (16 atoms, 36 k-points): from 6 s (bands at 4 k-points) to 45 s (bands at 76 k-points) on 16 vCPUs, summing to 2.7 min.", "Gaussian-process model of a hybrid's correction to the bands, 3 runs: 2 to 3 s each on 4 vCPUs (AMD EPYC), summing to 7 s.", "HSE06+SOC single point with band energies, 2 runs (16 atoms, 16 k-points, light settings): 74 s (bands at 18 k-points) and 2.0 min (bands at 12 k-points) on 16 vCPUs.", "r²SCAN+SOC single point with band energies, 3 runs (16 atoms, 36 k-points): from 66 s (bands at 94 k-points) to 3.0 min (bands at 95 k-points) on 16 vCPUs (Intel Xeon), summing to 5.2 min.", "BoltzTraP2, band interpolation and Boltzmann transport, 3 runs (16 atoms, 13 bands): from 26 s (520 irreducible k-points) to 34 s (385 irreducible k-points) on 4 vCPUs (AMD EPYC), summing to 94 s.", "BoltzTraP2, band interpolation and search for valleys (16 atoms, 13 bands, 242 irreducible k-points): 9 s on 4 vCPUs (AMD EPYC).", "Together these used 3.1 vCPU-hours."]}}